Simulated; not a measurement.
{"formula": "InBi4", "space_group": "C2/m", "property": "Bader charges", "method": {"name": "r²SCAN+rVV10, with Bader's analysis of the density", "program": "our DFT code", "known_error": "In our tests on over 100 crystals, our DFT code's and VASP's mean charges of an element differed by 0.01 e in the median, and by about 0.3 e at most, in perchlorates, where our DFT code's match a calculation with all the electrons."}, "notes": ["Sites are numbered by element in the order of the structure's list, and are given only where an element's atoms differ by 0.05 e or more.", "A Bader charge is not an oxidation state: in a salt it's usually smaller, and in an alloy it also counts how the atoms share the space.", "Our own script averages the atoms' charges, and gives any maximum of the density on a bond between two like atoms of a non-metal or metalloid to those atoms.", "Electrons between the atoms, as in an electride, count as an atom's unless the density has a maximum there.", "The values leave out spin–orbit coupling."], "caution": "The crystal's structure or ground state is in some doubt; see the notes after the results.", "values": {"mean_charges_e": {"In": 0.21, "Bi": -0.05}, "charges_of_unlike_sites_e": {"Bi1": 0.02, "Bi2": -0.1, "Bi3": -0.06}, "mean_basin_volumes_Å3": {"In": 27.6, "Bi": 35.1}}, "structure": {"cell": {"a": 6.491, "b": 9.763, "c": 10.959, "beta": 104.56}, "sites": [["In", "4g", 0, 0.1924, 0], ["Bi", "4i", 0.2567, 0, 0.5093], ["Bi", "4i", 0.2964, 0, 0.8929], ["Bi", "8j", 0.175, 0.2456, 0.2998]], "relaxed_in": "r²SCAN+rVV10", "starting_structure": "a calculated one from the Alexandria database"}, "ground_state": {"method": "r²SCAN+rVV10", "program": "our DFT code", "energy_above_hull_meV_per_atom": 105, "magnetic_order": "none"}, "notes_on_the_results": {"notes": ["The remaining notes are on the crystal's structure and ground state.", "The crystal's relaxation moved far from the starting structure."]}, "run_times": {"this_property": ["Our DFT code, r²SCAN+rVV10 single point with Bader charges (10 atoms, 288 k-points): 17 s on 16 vCPUs (AMD EPYC)."]}}